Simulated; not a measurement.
{"formula": "Cs3Nd2ScTe6", "space_group": "C2/m", "property": "relaxed structure and formation energy", "method": {"name": "r²SCAN+rVV10", "program": "our DFT code"}, "notes": ["A learned potential took the relaxation's first steps, and DFT finished it. No distortion of lower symmetry was looked for, except any that an order of spins or orbitals brings, so the crystal may be unstable against one.", "The values with spin–orbit coupling rest on a further run, with no atom moved. All the others leave it out. In our tests on six compounds, our DFT code and VASP differed by 0.01 eV per atom on average in the coupling's effect on the formation energy.", "The hull is built from a list of measured and predicted phases of these elements, in the same method. Most of those were relaxed by a learned potential and then loosely by DFT, which in a few left the potential's cell as it was.", "A label such as Cs1 counts that element's sites, in the structure's order.", "The formation energy is relative to bcc Cs, double hcp Nd, hcp Sc (ferromagnetic in r²SCAN+rVV10, unlike the real metal; the moments lower that metal by about 40 meV per Sc atom) and trigonal Te.", "Our list of phases has no other structure of this formula, so none was compared.", "Nd is calculated as trivalent, with its 4f electrons held in the core, so their moment and levels are left out. Its PAW file is pslibrary's, regenerated with an added f projector that was set by agreement with VASP.", "Holding 4f in the core leaves false steps in formation energy from one lanthanide to the next. The energy above the hull mostly cancels these steps. A frozen 4f shell overstates the lanthanides' contraction. In our r²SCAN tests against measured cells, insulators' volumes were typically 2% too large with Pr or Nd and 1 to 2% too small with Dy to Tm, against 0.5% too large with Y, La or Lu.", "The gap in r²SCAN+rVV10 is typically 20 to 30% too narrow, by our tests.", "With spin–orbit coupling a gap in r²SCAN+rVV10 is usually too narrow, so it needn't be nearer the real one than the gap without.", "Its values with spin–orbit coupling are our DFT code's without it, plus the changes that VASP finds in r²SCAN, since our DFT code can't add it with our PAW files that hold 4f electrons in the core."], "values": {"formation_energy_eV_per_atom": -1.606, "energy_above_hull_meV_per_atom": 13, "band_gap_eV": 1.37, "gap_is_direct": false, "least_direct_gap_eV": 1.91, "density_g_per_cm3": 5.28, "volume_Å3_per_atom": 39.25, "magnetic_order_without_4f_moments": "none", "formation_energy_with_spin_orbit_eV_per_atom": -1.594, "band_gap_with_spin_orbit_eV": 1.08, "least_direct_gap_with_spin_orbit_eV": 1.71, "dimensions_of_bonding": 3, "is_polar": false, "nearest_neighbours_Å": {"Sc–Te": 2.99, "Nd–Te": 3.17, "Cs–Te": 3.74}, "neighbours": {"Cs1": "6 Te (4 at 3.74 and 2 at 3.86 Å)", "Cs2": "6 Te (2 at 3.74, 2 at 3.77 and 2 at 3.83 Å)", "Nd": "6 Te (2 at 3.17 and 4 at 3.18 Å) [NdTe₆ octahedron, angles 82 to 94°]", "Sc": "6 Te (4 at 2.99 and 2 at 3.01 Å) [ScTe₆ octahedron]", "Te1": "1 Sc at 3.01 Å, 2 Nd at 3.18 Å and 3 Cs (2 at 3.77 and 1 at 3.86 Å)", "Te2": "1 Sc at 2.99 Å, 2 Nd at 3.17 and 3.18 Å and 3 Cs (2 at 3.74 and 1 at 3.83 Å)"}, "lowest_mixture_of_other_formulas": [{"formula": "CsNdTe2", "space_group": "R-3m", "share_of_atoms": 0.667, "formation_energy_eV_per_atom": -1.686, "structure_is_from": "the Materials Project"}, {"formula": "CsScTe2", "space_group": "P6_3/mmc", "share_of_atoms": 0.333, "formation_energy_eV_per_atom": -1.485, "structure_is_from": "Alexandria"}], "energy_above_that_mixture_meV_per_atom": 13}, "structure": {"cell": {"a": 7.84, "b": 13.577, "c": 9.228, "beta": 106.48}, "sites": [["Cs", "2a", 0, 0, 0], ["Cs", "4g", 0, 0.3262, 0], ["Nd", "4h", 0, 0.1659, 0.5], ["Sc", "2d", 0, 0.5, 0.5], ["Te", "4i", 0.2498, 0, 0.6942], ["Te", "8j", 0.2209, 0.3424, 0.6906]], "relaxed_in": "r²SCAN+rVV10", "before_relaxation": {"source": "a calculated one from the Alexandria database", "space_group": "C2/m", "cell": {"a": 7.935, "b": 13.745, "c": 9.298, "beta": 106.57}, "sites": [["Cs", "2a", 0, 0, 0], ["Cs", "4g", 0, 0.3278, 0], ["Nd", "4h", 0, 0.166, 0.5], ["Sc", "2d", 0, 0.5, 0.5], ["Te", "4i", 0.2489, 0, 0.6914], ["Te", "8j", 0.2205, 0.3424, 0.6889]]}}, "notes_on_the_results": {"notes": ["Through its 6 Te, Nd shares edges with 3 Nd and 3 Sc. Through its 6 Te, Sc shares edges with 6 Nd. That count leaves out Cs.", "No moments survive from a start with parallel spins.", "The band gap is indirect, from Γ to the zone-boundary point k = (0.5, 0.5, −0.5). The least direct gap lies at a point near k = (0.5, 0.35, −0.47). Here k is in the reciprocal axes of the conventional cell.", "In VASP's r²SCAN, the gap with spin–orbit coupling is 1.12 eV, against 1.40 eV without it. Its band edges weren't searched for again with spin–orbit coupling, so its gap with that may be too wide."], "on_the_method": {"known_error": "On compounds with a large volume per atom in our tests, it missed measured formation enthalpies by 0.06 eV per atom and volumes by 1.7% on average. Its competing phases and elements may have used any of our builds. Put on one zero, their energies agreed within 0.13 meV per atom in nine of ten, but about one magnetic run in fifty ended in another state."}}, "run_times": {"relaxation_and_ground_state": ["The learned potential PET-OMat, first guess at the structure, which DFT may not use (12 atoms): 10 s on 4 vCPUs (AMD EPYC).", "Our DFT code, r²SCAN+rVV10 single point (12 atoms, 3×3×3 k-mesh, spin-polarised): 37 s on 4 vCPUs (Intel Xeon).", "Our DFT code, r²SCAN+rVV10 relaxation, 2 runs (12 atoms): 12 s (3×3×3 k-mesh, 6 steps) and 15 s (100 k-points, 2 steps) on 16 vCPUs (Intel Xeon).", "Our DFT code, r²SCAN+rVV10 single point with band energies, 3 runs (12 atoms, 3×3×3 k-mesh): from 7 s (bands at 46 k-points) to 18 s (bands at 65 k-points) on 16 vCPUs, summing to 42 s."]}}